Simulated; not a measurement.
{"formula": "Ca8Pt2Ge", "space_group": "Cm", "property": "plasma frequency and Fermi velocity", "method": {"name": "r²SCAN", "program": "The DFT code and BoltzTraP2 26.3.1", "known_error": "In our tests on 28 metals, its plasma frequencies missed the measured ones by 13% in the median and were mostly too high, most of all in the magnets Fe and FeSn, at 1.7 and 2.6 times the measured."}, "notes": ["BoltzTraP2 interpolated the bands from 534 irreducible k-points. The sums over the Fermi surface are at 300 K, without spin–orbit coupling. The plasma frequency is Drude's, unscreened. All electrons are taken to have one mean free path λ, which isn't calculated. Correlations that make electrons heavier are left out."], "structure": {"cell": {"a": 8.967, "b": 13.162, "c": 5.817, "beta": 105.24}, "sites": [["Ca", "2a", 0, 0, 0], ["Ca", "2a", 0.2653, 0, 0.6104], ["Ca", "4b", 0.128, 0.2692, 0.8019], ["Ca", "4b", 0.3315, 0.3661, 0.3772], ["Ca", "4b", 0.4337, 0.134, 0.2019], ["Pt", "4b", 0.1362, 0.1855, 0.3074], ["Ge", "2a", 0.6305, 0, 0.9242]], "relaxed_in": "r²SCAN", "starting_structure": "a calculated one from the Alexandria database"}, "values": {"plasma_frequency_eV": 2.0, "rms_fermi_velocity_1e5_m_per_s": 3.15, "resistivity_times_mean_free_path_1e-16_ohm_m2": 41.2, "lowest_plasma_frequency_eV": 1.12, "highest_plasma_frequency_eV": 2.6, "resistivity_times_mean_free_path_along_best_axis_1e-16_ohm_m2": 25.4, "resistivity_times_mean_free_path_along_worst_axis_1e-16_ohm_m2": 101}, "ground_state": {"method": "r²SCAN", "program": "dft", "energy_above_hull_meV_per_atom": 107, "magnetic_order": "none"}, "notes_on_the_results": {"notes": ["The plasma frequency is 2.60 eV at 8° from [10−1], 2.00 at 17° from [101] and 1.12 along b, with a root mean square of 2.00. On their own k-mesh, these sums have 0.47 states per eV and atom at the Fermi level.", "The resistivity times λ is 25.4 × 10⁻¹⁶ Ω m² at 8° from [10−1], 42.4 at 17° from [101] and 101 along b, with a harmonic mean of 41.2."]}, "run_times": {"this_property": ["r²SCAN single point with band energies, 5 runs (11 atoms, 150 k-points): from 18 s (bands at 75 k-points) to 46 s (bands at 534 k-points) on 16 vCPUs, summing to 2.8 min.", "BoltzTraP2, band interpolation and Boltzmann transport, 3 runs (11 atoms, 6 bands): from 2 s (75 irreducible k-points) to 3 s (534 irreducible k-points) on 4 vCPUs (AMD EPYC), summing to 7 s.", "Together these used 46 vCPU-minutes."]}}